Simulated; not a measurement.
{"subject": "A step of wet etching: the In–N bond of In(NH₂)₂(NH₃)–NHIn(NH₂)₂(NH₃), attacked in water by HF, with 3 further water molecules", "context": "The cluster is a free molecule that stands for one site of InN, with no lattice to hold it. A metal starts with at most four neighbours here, fewer than it has in many solids, and so may react far more easily than its film. Its levels include its uptake of water, which is taken to be fast, so they aren't like for like with a nonmetal's. It can take up only the case's own few waters, which it shares with any second metal, so it may still have too few. The etchant is met in dilute HF. Clusters and etchants are crossed systematically, so this needn't be a workable etch, and one step's rate isn't a film's etch rate.", "cluster_smiles": "[NH2][In]([NH2])(<-[NH3])[NH:2][In:1]([NH2])([NH2])<-[NH3]", "etchant_smiles": "[FH:3]", "numbered_atoms": "1 is the centre, 2 leaves it, and 3 or an atom like it attacks. Protons on N, O, S and halogens are free to move, so the names are of the starting forms.", "total_charge": 0, "method": {"search": "A learned potential (OrbMol-v2), with a correction for the solvent that we fitted to DFT, searched at random for the complexes, intermediates and saddles, with protons passing directly or by way of the other molecules. It kept only paths on which the named etchant breaks the named bond, though a water may bind the centre too, and which leave the cluster's other bonds whole. So an attack by another of the molecules, on another bond or on a capping group may be faster. It also left out structures with a further bridge to a metal, which can be much lower. Most of that search ran on a quicker network that we taught to copy the potential, which then refined the lowest. A second search tried more of the waters on each metal, and other ways of sharing them and their protons, at the minima and saddles of the likelier paths, and a third did so again at those that then seemed to decide the barrier. DFT converged those that seemed clearly lower, and ωB97M-V chose among them. B3LYP-D4 binds each of a metal's ligands about 10 kJ/mol more weakly than ωB97M-V. That, and its liking for H₃O⁺, were then allowed for in choosing those forms, the paths and the side wells. All structures are closed shells, so no path by way of radicals, or of the solid's own electrons and holes, was searched.", "structures_and_vibrations": "B3LYP-D4 in PySCF, in a C-PCM continuum of water with SMD's radii (but at least 2 Å for metals), then converged the lowest candidates, followed each saddle downhill to both its ends by relaxations in short steps, and gave the vibrations, by differences of its forces. Its basis is def2-SVP on H to F, and def2-TZVP on heavier atoms without the main groups' f functions, with diffuse functions on N, chalcogens and halogens. Every structure, vibration and energy here is from DFT or beyond. ", "energies": "Final energies are single points by PySCF, in the def2-TZVPD basis with density fitting, in SMD's continuum of water at 25 °C, with SMD18's radii for Br and I and at least 2 Å for each metal. Elements past Kr have def2's scalar-relativistic core potentials, and there is no other relativity, no spin–orbit coupling and no counterpoise correction. The second continuum is C-PCM, with 1.2 times the van der Waals radii (1.32 Å for H, and at least 2.4 Å for metals) and no surface tensions. The values in a vacuum are on the same structures. There most ions with two or more negative charges don't bind their last electrons, which only the basis holds in. CCSD(T) is a composite estimate of its basis limit in a vacuum, with ωB97M-V's solvation energy added: Hartree–Fock in quadruple zeta, MP2's correlation extrapolated from triple and quadruple zeta (both by PySCF), and Psi4's DLPNO-CCSD(T) less its local MP2 in triple zeta, with its normal cut-offs, but for a tight one on pairs and looser ones on triples. The bases are jun-cc-pV(n+d)Z for H, B to F and Al to Cl, cc-pwCVnZ for the d block, and aug-cc-pwCVnZ less its highest diffuse shell for the heavier p block, with core potentials from Cu on. The d block's outer cores and the heavier p block's d shells are correlated, and other cores are frozen. On 14 small reactions of ours, the local approximation was 0.014 eV (0.6% of their mean size) from canonical CCSD(T) on average, and at most 0.04 eV (3%), and bound every complex a little too weakly. ωB97M-V was repeated in def2-QZVPPD, as a check of the basis. Psi4 repeated ωB97M-V as a second code, with PCMSolver's IEF-PCM on the same spheres, in the median of five tilings. It began from PySCF's orbitals in a small basis, and took from PySCF SMD's surface tensions and any core potentials' integrals.", "charges_and_bond_orders": "Charges, Wiberg's bond orders (both in intrinsic atomic orbitals) and frontier levels are ωB97M-V's in SMD. Atoms are numbered by their lines in that point's own structure, and angles are in degrees.", "free_energies": "A free energy adds to each method's energy the zero-point and thermal terms of a rigid rotor and harmonic oscillator, with Grimme's free-rotor entropy for soft modes, at 1 mol/L. Each state is the lowest arrangement that was found for it, with no symmetry number or entropy of conformers, so values are for one bond. Changes of conformer and of hydrogen bonds, the moves of protons away from an intermediate's centre or within the reactants' and products' complexes, and a metal's uptake of water are all taken to be fast.", "barriers_and_rates": "The barrier is the largest rise in free energy along the path, from the separate reactants, their complex, or any intermediate that is reached before that rise's top. B3LYP-D4, with estimated thermal terms, judges which minima off the path are so reached. But where such a minimum seemed deep enough to raise the barrier, and its way in lay within about 30 kJ/mol of that top, ωB97M-V at 25 °C settles it for all methods. Every method's barrier is along the path that is lowest by ωB97M-V, which needn't be its own lowest. Rates are Eyring's, with no tunnelling or recrossing. The continuum is that of pure water at 25 °C at every temperature, which is a rough stand-in for a hot or concentrated bath, and its own entropy is counted in the energy. Bringing molecules together costs a gas's entropy here, so a barrier from the separate reactants probably grows too fast with temperature, by roughly 15 kJ/mol in 100 K, and these rates give no reliable activation energy."}, "known_errors": "These calculations missed their check against measurements, in every method. On 31 measured rates of molecules in water, ωB97M-V's barriers are 13 kJ/mol (17%) off on average, which is over a hundredfold in rate. It orders 49 of 53 clearly different pairs of molecules' rates rightly, but its differences are about as far off as the measured ones are large. Against 19 etch rates of Si, Ge and their compounds, each taken as one site's barrier, it's 27 kJ/mol (30%) off, and orders only 16 of 21 clear pairs rightly, so it doesn't predict selectivities. Its 22 activation energies are 30 kJ/mol (51%) too low on average. No molecule tested an oxidation, fluoride's attack on Si, or any bond of Si or Ge but Si–O, and nothing tested HfO₂, ZrO₂, a low-k film or any III–V compound but AlN. For metals, ωB97M-V's barriers are 15 kJ/mol (29%) too low on average for eight exchanges on dissolved Al and Ga. Against nine etch rates of metals' oxides they are 44 (54%) too low, and order only 8 of 14 clear pairs rightly. In our own tests, three new searches in place of the one, with an earlier and less thorough way of following them up, moved 102 barriers by 4 kJ/mol (6%) on average, 13 of them by over 10, and by at most 26. Converging and vibrating the structures again in a triple-zeta basis on every atom moved 21 smaller cases' barriers by 1.2 kJ/mol (1.4%) on average, and by at most 4. The forces leave out the grid's response. Adding it, on a finer grid, moved 34 structures' free energies by 0.3 kJ/mol on average (0.4% of a typical barrier), and by at most 3.", "separate_reactants": {"about": "The zero of every level is the cluster alone at 1 mol/L, and the etchant together with its waters at 1 mol/L, each in the continuum. The cluster's form has NH₂(In) and NH₂(In)(In) in place of the named form's NH(In)(In) and NH₃(In), since none was found that is clearly lower by ωB97M-V. Its metal has taken up no more water there, so the other levels include any that it then binds.", "cluster": {"centre": "In6", "centre's_charge": 1.43, "centre's_neighbours": [{"atoms": "In6–N5", "group": "NH₂(In), which leaves", "length_ang": 2.239, "bond_order": 0.39, "charge": -1.03, "hydrogen_bonds_accepted": 0}, {"atoms": "In6–N7", "group": "NH₂", "length_ang": 2.124, "bond_order": 0.66, "charge": -1.1, "hydrogen_bonds_accepted": 0, "angle_from_the_leaving_atom": 110}, {"atoms": "In6–N8", "group": "NH₂", "length_ang": 2.139, "bond_order": 0.59, "charge": -1.07, "hydrogen_bonds_accepted": 1, "angle_from_the_leaving_atom": 99}, {"atoms": "In6–N9", "group": "NH₂", "length_ang": 2.122, "bond_order": 0.65, "charge": -1.1, "hydrogen_bonds_accepted": 0, "angle_from_the_leaving_atom": 103}], "highest_filled_eV": -8.702, "lowest_empty_eV": 0.218}, "etchant_with_its_waters": {"molecules": "HF + 3 H₂O", "highest_filled_eV": -11.694}}, "mechanism": "binding first: the metal takes a new group, beside its waters or in place of one, and the bond breaks afterwards", "lowest_path_found": [{"point": "the reactants' complex", "molecules": "In₂H₂₂N₇O₃⁺ + F⁻", "free_energy_at_25_C_kJ_per_mol": {"ωB97M-V": -236.2, "PBE0-D3(BJ)": -221.1, "r²SCAN-D4": -246.6, "LC-ωPBE-D3(BJ)": -243.9, "ωB97M-V in C-PCM": -217.5}, "energy_without_thermal_terms_by_ωB97M-V_kJ_per_mol": -321.0, "centre": "In6", "centre's_charge": 1.48, "centre's_neighbours": [{"atoms": "In6–N5", "group": "NH₂(In), which leaves", "length_ang": 2.253, "bond_order": 0.4, "charge": -1.01, "hydrogen_bonds_accepted": 0}, {"atoms": "In6–N7", "group": "NH₃", "length_ang": 2.346, "bond_order": 0.3, "charge": -0.83, "hydrogen_bonds_accepted": 0, "angle_from_the_leaving_atom": 87}, {"atoms": "In6–N8", "group": "NH₃", "length_ang": 2.297, "bond_order": 0.34, "charge": -0.84, "hydrogen_bonds_accepted": 0, "angle_from_the_leaving_atom": 93}, {"atoms": "In6–N9", "group": "NH₃", "length_ang": 2.362, "bond_order": 0.28, "charge": -0.81, "hydrogen_bonds_accepted": 0, "angle_from_the_leaving_atom": 89}, {"atoms": "In6–O12", "group": "OH", "length_ang": 2.155, "bond_order": 0.48, "charge": -1.05, "hydrogen_bonds_accepted": 0, "angle_from_the_leaving_atom": 173}, {"atoms": "In6–O13", "group": "OH", "length_ang": 2.165, "bond_order": 0.45, "charge": -1.01, "hydrogen_bonds_accepted": 1, "angle_from_the_leaving_atom": 88}]}, {"point": "saddle 1", "what": "Between the two ends of its descents, In6–F10 forms.", "unstable_mode_per_cm": "81i", "that_mode_mostly_changes": ["In6–F10"], "free_energy_at_25_C_kJ_per_mol": {"ωB97M-V": -221.4, "PBE0-D3(BJ)": -196.6, "r²SCAN-D4": -231.4, "LC-ωPBE-D3(BJ)": -223.3, "ωB97M-V in C-PCM": -200.5}, "energy_without_thermal_terms_by_ωB97M-V_kJ_per_mol": -302.8, "centre": "In6", "centre's_charge": 1.44, "centre's_neighbours": [{"atoms": "In6–N5", "group": "NH₂(In), which leaves", "length_ang": 2.184, "bond_order": 0.46, "charge": -1.0, "hydrogen_bonds_accepted": 0}, {"atoms": "In6–N7", "group": "NH₂", "length_ang": 2.114, "bond_order": 0.67, "charge": -1.1, "hydrogen_bonds_accepted": 0, "angle_from_the_leaving_atom": 152}, {"atoms": "In6–N8", "group": "NH₃", "length_ang": 2.361, "bond_order": 0.28, "charge": -0.82, "hydrogen_bonds_accepted": 0, "angle_from_the_leaving_atom": 91}, {"atoms": "In6–N9", "group": "NH₃", "length_ang": 2.415, "bond_order": 0.27, "charge": -0.82, "hydrogen_bonds_accepted": 0, "angle_from_the_leaving_atom": 84}, {"atoms": "In6–F10", "group": "F", "length_ang": 2.693, "bond_order": 0.13, "charge": -0.77, "hydrogen_bonds_accepted": 2, "angle_from_the_leaving_atom": 78}, {"atoms": "In6–O13", "group": "OH", "length_ang": 2.151, "bond_order": 0.48, "charge": -1.05, "hydrogen_bonds_accepted": 0, "angle_from_the_leaving_atom": 101}]}, {"point": "intermediate 1", "what": "an intermediate with the bond whole, and a new group other than water on the metal", "molecules": "In₂H₂₂N₇O₃F", "free_energy_at_25_C_kJ_per_mol": {"ωB97M-V": -242.7, "PBE0-D3(BJ)": -217.9, "r²SCAN-D4": -254.5, "LC-ωPBE-D3(BJ)": -244.9, "ωB97M-V in C-PCM": -216.1}, "energy_without_thermal_terms_by_ωB97M-V_kJ_per_mol": -315.2, "centre": "In6", "centre's_charge": 1.47, "centre's_neighbours": [{"atoms": "In6–N5", "group": "NH₂(In), which leaves", "length_ang": 2.248, "bond_order": 0.41, "charge": -1.01, "hydrogen_bonds_accepted": 0}, {"atoms": "In6–N7", "group": "NH₃", "length_ang": 2.432, "bond_order": 0.26, "charge": -0.81, "hydrogen_bonds_accepted": 0, "angle_from_the_leaving_atom": 170}, {"atoms": "In6–N8", "group": "NH₃", "length_ang": 2.394, "bond_order": 0.27, "charge": -0.81, "hydrogen_bonds_accepted": 0, "angle_from_the_leaving_atom": 92}, {"atoms": "In6–N9", "group": "NH₂", "length_ang": 2.163, "bond_order": 0.54, "charge": -1.07, "hydrogen_bonds_accepted": 1, "angle_from_the_leaving_atom": 99}, {"atoms": "In6–F10", "group": "F", "length_ang": 2.186, "bond_order": 0.33, "charge": -0.74, "hydrogen_bonds_accepted": 1, "angle_from_the_leaving_atom": 92}, {"atoms": "In6–O13", "group": "OH", "length_ang": 2.162, "bond_order": 0.47, "charge": -1.05, "hydrogen_bonds_accepted": 0, "angle_from_the_leaving_atom": 87}]}, {"point": "saddle 2", "what": "Between the two ends of its descents, In6–N5 breaks.", "unstable_mode_per_cm": "134i", "that_mode_mostly_changes": ["N5–In6"], "free_energy_at_25_C_kJ_per_mol": {"ωB97M-V": -189.7, "PBE0-D3(BJ)": -168.4, "r²SCAN-D4": -200.8, "LC-ωPBE-D3(BJ)": -192.4, "ωB97M-V in C-PCM": -170.9}, "energy_without_thermal_terms_by_ωB97M-V_kJ_per_mol": -263.7, "centre": "In6", "centre's_charge": 1.5, "centre's_neighbours": [{"atoms": "In6–N5", "group": "NH₂(In), which leaves", "length_ang": 3.099, "bond_order": 0.1, "charge": -1.06, "hydrogen_bonds_accepted": 1}, {"atoms": "In6–N7", "group": "NH₃", "length_ang": 2.324, "bond_order": 0.31, "charge": -0.83, "hydrogen_bonds_accepted": 0, "angle_from_the_leaving_atom": 92}, {"atoms": "In6–N8", "group": "NH₃", "length_ang": 2.254, "bond_order": 0.34, "charge": -0.81, "hydrogen_bonds_accepted": 0, "angle_from_the_leaving_atom": 64}, {"atoms": "In6–N9", "group": "NH₂", "length_ang": 2.124, "bond_order": 0.61, "charge": -1.06, "hydrogen_bonds_accepted": 1, "angle_from_the_leaving_atom": 76}, {"atoms": "In6–F10", "group": "F", "length_ang": 2.15, "bond_order": 0.37, "charge": -0.77, "hydrogen_bonds_accepted": 0, "angle_from_the_leaving_atom": 83}, {"atoms": "In6–O13", "group": "OH", "length_ang": 2.121, "bond_order": 0.52, "charge": -1.04, "hydrogen_bonds_accepted": 0, "angle_from_the_leaving_atom": 168}], "other_imaginary_modes_counted_as_real_per_cm": ["10i"]}, {"point": "the products' complex", "molecules": "InH₁₁N₃O₂F + InH₁₁N₄O", "free_energy_at_25_C_kJ_per_mol": {"ωB97M-V": -214.6, "PBE0-D3(BJ)": -196.7, "r²SCAN-D4": -226.8, "LC-ωPBE-D3(BJ)": -219.6, "ωB97M-V in C-PCM": -192.4}, "energy_without_thermal_terms_by_ωB97M-V_kJ_per_mol": -289.0, "centre": "In6", "centre's_charge": 1.52, "centre's_neighbours": [{"atoms": "In6–N5", "group": "NH₂(In), which leaves", "length_ang": 4.397, "bond_order": 0, "charge": -1.07, "hydrogen_bonds_accepted": 1}, {"atoms": "In6–N7", "group": "NH₃", "length_ang": 2.298, "bond_order": 0.33, "charge": -0.82, "hydrogen_bonds_accepted": 0}, {"atoms": "In6–N8", "group": "NH₃", "length_ang": 2.288, "bond_order": 0.34, "charge": -0.83, "hydrogen_bonds_accepted": 0}, {"atoms": "In6–N9", "group": "NH₃", "length_ang": 2.353, "bond_order": 0.29, "charge": -0.81, "hydrogen_bonds_accepted": 0}, {"atoms": "In6–F10", "group": "F", "length_ang": 2.157, "bond_order": 0.34, "charge": -0.73, "hydrogen_bonds_accepted": 1}, {"atoms": "In6–O12", "group": "OH", "length_ang": 2.143, "bond_order": 0.49, "charge": -1.05, "hydrogen_bonds_accepted": 0}, {"atoms": "In6–O13", "group": "OH", "length_ang": 2.148, "bond_order": 0.47, "charge": -1.06, "hydrogen_bonds_accepted": 0}]}], "barrier": {"at_25_C_kJ_per_mol": {"ωB97M-V": 52.9, "PBE0-D3(BJ)": 52.7, "r²SCAN-D4": 53.7, "LC-ωPBE-D3(BJ)": 52.4, "ωB97M-V in C-PCM": 46.6}, "range_over_the_methods_kJ_per_mol": 7.1, "that_range_as_percent_of_ωB97M-V's_barrier": 13, "by_ωB97M-V_it_runs": "from intermediate 1 to saddle 2", "its_parts_by_ωB97M-V_kJ_per_mol": {"energy_in_a_vacuum": 28.1, "the_continuum": 23.5, "zero_point_energy": -1.4, "thermal_enthalpy": -2.8, "minus_T_times_entropy": 5.6}, "the_same_rise_by_the_structures'_B3LYP-D4_kJ_per_mol": 52.6, "the_same_rise_in_repeats_kJ_per_mol": {"ωB97M-V/def2-QZVPPD": 52.6, "ωB97M-V by Psi4": 53.0}}, "rates": [{"celsius": 25, "barrier_by_ωB97M-V_kJ_per_mol": 52.9, "log10_of_the_rate_per_second_with_1_mol_per_L_of_etchant": {"ωB97M-V": 3.5, "PBE0-D3(BJ)": 3.6, "r²SCAN-D4": 3.4, "LC-ωPBE-D3(BJ)": 3.6, "ωB97M-V in C-PCM": 4.6}}, {"celsius": 80, "barrier_by_ωB97M-V_kJ_per_mol": 53.7, "log10_of_the_rate_per_second_with_1_mol_per_L_of_etchant": {"ωB97M-V": 4.9, "PBE0-D3(BJ)": 5.2, "r²SCAN-D4": 4.8, "LC-ωPBE-D3(BJ)": 5.0, "ωB97M-V in C-PCM": 6.1}}], "other_minima": [{"point": "intermediate 2", "what": "an intermediate with the bond whole, and a new group other than water on the metal", "molecules": "In₂H₂₂N₇O₃F", "free_energy_at_25_C_kJ_per_mol": {"ωB97M-V": -238.4, "PBE0-D3(BJ)": -214.4, "r²SCAN-D4": -250.1, "LC-ωPBE-D3(BJ)": -241.6, "ωB97M-V in C-PCM": -216.3}, "energy_without_thermal_terms_by_ωB97M-V_kJ_per_mol": -311.5, "centre": "In6", "centre's_charge": 1.5, "centre's_neighbours": [{"atoms": "In6–N5", "group": "NH₂(In), which leaves", "length_ang": 2.209, "bond_order": 0.46, "charge": -1.01, "hydrogen_bonds_accepted": 0}, {"atoms": "In6–N7", "group": "NH₃", "length_ang": 2.324, "bond_order": 0.3, "charge": -0.83, "hydrogen_bonds_accepted": 0, "angle_from_the_leaving_atom": 95}, {"atoms": "In6–N8", "group": "NH₃", "length_ang": 2.298, "bond_order": 0.33, "charge": -0.83, "hydrogen_bonds_accepted": 0, "angle_from_the_leaving_atom": 89}, {"atoms": "In6–N9", "group": "NH₃", "length_ang": 2.35, "bond_order": 0.29, "charge": -0.81, "hydrogen_bonds_accepted": 0, "angle_from_the_leaving_atom": 177}, {"atoms": "In6–F10", "group": "F", "length_ang": 2.151, "bond_order": 0.37, "charge": -0.77, "hydrogen_bonds_accepted": 0, "angle_from_the_leaving_atom": 94}, {"atoms": "In6–O13", "group": "OH", "length_ang": 2.152, "bond_order": 0.48, "charge": -1.05, "hydrogen_bonds_accepted": 0, "angle_from_the_leaving_atom": 98}], "imaginary_modes_counted_as_real_per_cm": ["16i"]}], "ways_into_side_wells": [{"from": "the reactants' complex", "to": "intermediate 2", "point": "saddle 3", "what": "Between the two ends of its descents, In6–F10 forms.", "unstable_mode_per_cm": "66i", "that_mode_mostly_changes": ["In6–F10"], "free_energy_at_25_C_kJ_per_mol": {"ωB97M-V": -197.8, "PBE0-D3(BJ)": -170.6, "r²SCAN-D4": -205.4, "LC-ωPBE-D3(BJ)": -197.7, "ωB97M-V in C-PCM": -166.9}, "energy_without_thermal_terms_by_ωB97M-V_kJ_per_mol": -281.4, "centre": "In6", "centre's_charge": 1.48, "centre's_neighbours": [{"atoms": "In6–N5", "group": "NH₂(In), which leaves", "length_ang": 2.228, "bond_order": 0.41, "charge": -1.0, "hydrogen_bonds_accepted": 0}, {"atoms": "In6–N7", "group": "NH₃", "length_ang": 2.49, "bond_order": 0.23, "charge": -0.8, "hydrogen_bonds_accepted": 0, "angle_from_the_leaving_atom": 84}, {"atoms": "In6–N8", "group": "NH₃", "length_ang": 2.447, "bond_order": 0.25, "charge": -0.82, "hydrogen_bonds_accepted": 0, "angle_from_the_leaving_atom": 88}, {"atoms": "In6–N9", "group": "NH₃", "length_ang": 2.352, "bond_order": 0.3, "charge": -0.81, "hydrogen_bonds_accepted": 0, "angle_from_the_leaving_atom": 98}, {"atoms": "In6–F10", "group": "F", "length_ang": 2.468, "bond_order": 0.19, "charge": -0.77, "hydrogen_bonds_accepted": 1, "angle_from_the_leaving_atom": 81}, {"atoms": "In6–O12", "group": "OH", "length_ang": 2.217, "bond_order": 0.41, "charge": -1.07, "hydrogen_bonds_accepted": 0, "angle_from_the_leaving_atom": 94}, {"atoms": "In6–O13", "group": "OH", "length_ang": 2.147, "bond_order": 0.49, "charge": -1.04, "hydrogen_bonds_accepted": 0, "angle_from_the_leaving_atom": 172}]}], "net_reaction": {"about": "That bond's reaction with the neutral reagent, between separate molecules in the continuum with no explicit water, each at 1 mol/L but for water, which is pure. The form of [NH2][In]([NH2])(<-[NH3])[NH][In]([NH2])([NH2])<-[NH3] that is used has NH₂(In) and NH₂(In)(In) in place of the named form's NH(In)(In) and NH₃(In), since none was found that is clearly lower by ωB97M-V. Against eight measured equilibria, ωB97M-V's net reactions are 28 kJ/mol (109%) too favourable for the four in which HF replaces a borate's OH, and 6 (47%) off on average for the rest. Against the NBS tables (Wagman et al., J. Phys. Chem. Ref. Data 11, Suppl. 2, 1982), ωB97M-V in SMD hydrates a lone HF 14 kJ/mol (43%) too weakly, and a water 4 kJ/mol (16%) too strongly, which by itself makes the side with HF too high.", "smiles": "F + [NH2][In]([NH2])(<-[NH3])[NH][In]([NH2])([NH2])<-[NH3] >> [NH2][In]([NH2])(<-[NH3])[F] + [NH2][In]([NH2])([NH2])<-[NH3]", "free_energy_at_25_C_kJ_per_mol": {"ωB97M-V": -76.1, "PBE0-D3(BJ)": -68.1, "r²SCAN-D4": -78.6, "LC-ωPBE-D3(BJ)": -74.6, "CCSD(T)": -69.7, "ωB97M-V in C-PCM": -74.2}, "energy_without_thermal_terms_by_ωB97M-V_kJ_per_mol": -57.0}, "other_saddles_or_held_points": {"about": "These are the structures' own B3LYP-D4 energies, with no thermal terms, above the reactants' complex. None is on the paths above.", "list": [{"between": ["the products' complex", "intermediate 2"], "is_a_saddle": true, "energy_kJ_per_mol": 75.2, "changing_bonds_ang": ["N–In 2.96"]}, {"between": ["the reactants' complex", "the products' complex"], "is_a_saddle": true, "energy_kJ_per_mol": 76.4, "changing_bonds_ang": ["N–In 2.86", "In–F 2.20"]}]}, "starts_in_the_search": 10960, "series": ["M(NH₂)₂(NH₃)–NHM(NH₂)₂(NH₃), in which what changes is the element M", "In(NH₂)₂(NH₃)–NHIn(NH₂)₂(NH₃) with each etchant"], "structures_ang": {"the separate cluster": ["N 0.245 1.380 -2.375", "In -1.299 0.896 -1.040", "N -1.514 -1.340 -1.251", "N -3.253 1.619 -1.304", "N -0.511 0.775 1.001", "In 1.357 -0.446 1.177", "N 2.037 -0.434 3.188", "N 0.609 -2.314 0.450", "N 2.685 0.507 -0.177", "H 0.108 2.298 -2.804", "H 1.126 1.430 -1.854", "H -2.421 -1.682 -0.921", "H -1.415 -1.650 -2.221", "H -3.254 2.628 -1.477", "H -3.806 1.483 -0.453", "H -1.229 0.390 1.622", "H -0.330 1.720 1.353", "H 2.246 0.519 3.499", "H 1.309 -0.774 3.822", "H 0.276 -2.903 1.219", "H 1.354 -2.853 0.002", "H 3.616 0.613 0.233", "H -0.759 -1.803 -0.674", "H 2.822 -0.061 -1.017"], "the reactants' complex": ["N -3.109 -0.157 0.335", "In -1.268 0.478 1.677", "N -0.989 -1.531 2.296", "N 0.664 1.187 2.791", "N -0.355 1.133 -0.196", "In 0.572 -0.465 -1.487", "N 2.599 0.682 -1.210", "N 1.240 -1.700 0.332", "N 0.209 0.921 -3.364", "F 2.933 0.213 1.515", "O -2.351 1.954 2.722", "O 1.489 -1.807 -2.903", "O -1.389 -1.372 -1.633", "H -2.684 -0.683 -0.450", "H -3.783 -0.764 0.805", "H -0.635 -1.587 3.253", "H 1.646 -2.602 0.080", "H 0.730 2.208 2.813", "H 0.678 0.875 3.765", "H 1.529 0.827 2.330", "H 0.340 1.859 -0.005", "H 2.552 1.672 -1.460", "H 2.843 0.611 -0.200", "H 0.454 -1.860 0.996", "H 1.953 -1.144 0.839", "H 0.383 1.909 -3.162", "H 0.815 0.664 -4.147", "H -0.755 0.851 -3.698", "H -1.074 1.594 -0.760", "H -3.288 1.901 2.486", "H -3.632 0.629 -0.057", "H 1.584 -2.682 -2.500", "H 3.362 0.272 -1.752", "H -1.867 -2.056 2.290", "H -1.395 -2.029 -2.343"], "saddle 1": ["N -1.796 -0.955 1.030", "In -1.258 1.243 0.496", "N -2.085 0.584 -1.589", "N -0.916 3.444 -0.297", "N 0.737 0.729 -0.397", "In 1.631 -1.249 -0.150", "N 1.475 -3.329 0.194", "N 1.836 -1.506 -2.488", "N 1.517 -0.726 2.205", "F -0.709 -1.822 -1.355", "O -0.251 1.646 2.361", "O -3.228 1.812 1.136", "O 3.711 -0.732 0.028", "H -2.805 -1.091 1.117", "H -1.455 -1.515 0.226", "H -1.633 -0.342 -1.722", "H 0.853 -1.715 -2.694", "H -0.968 3.501 -1.318", "H -1.610 4.098 0.072", "H 0.004 3.799 -0.026", "H 0.700 0.945 -1.397", "H 0.573 -3.646 -0.167", "H -1.821 1.193 -2.366", "H 2.409 -2.293 -2.798", "H 2.116 -0.684 -3.026", "H 1.143 -1.500 2.759", "H 2.448 -0.523 2.574", "H 1.418 1.389 -0.012", "H 4.160 -0.896 -0.814", "H -0.903 1.718 3.072", "H -1.369 -1.311 1.887", "H 0.919 0.100 2.382", "H 1.458 -3.531 1.197", "H -3.099 0.462 -1.629", "H -3.205 2.705 1.509"], "intermediate 1": ["N -0.577 0.214 -2.251", "In 1.400 0.950 -1.323", "N 1.840 -1.306 -0.871", "N 2.443 0.402 -3.386", "N 0.379 1.227 0.637", "In -0.807 -0.392 1.648", "N -1.986 -1.957 3.087", "N -2.784 0.958 1.635", "N -1.561 -1.420 -0.098", "F 0.939 -1.703 1.762", "O 3.397 1.456 -0.664", "O 0.927 2.909 -2.125", "O -0.271 0.531 3.529", "H -1.037 -0.412 -1.534", "H -0.468 -0.315 -3.119", "H 2.833 -1.518 -0.985", "H -2.613 1.883 2.037", "H 3.436 0.194 -3.256", "H 2.025 -0.412 -3.844", "H 2.384 1.179 -4.047", "H -0.236 2.038 0.525", "H -2.650 -1.507 3.722", "H -2.515 -2.634 2.532", "H -3.138 1.105 0.687", "H -3.546 0.539 2.173", "H -2.564 -1.594 0.008", "H 1.575 -1.536 0.104", "H 1.082 1.537 1.314", "H -0.562 -0.012 4.275", "H 3.345 1.890 0.200", "H -1.211 0.990 -2.454", "H 1.670 3.502 -1.941", "H -1.337 -2.493 3.669", "H 1.327 -1.941 -1.486", "H -1.138 -2.351 -0.160"], "saddle 2": ["N 0.253 1.944 0.242", "In -0.890 0.266 1.373", "N 0.340 1.032 3.304", "N -2.319 2.027 2.081", "N 0.602 -1.222 0.883", "In 1.434 -1.080 -2.099", "N -0.426 0.208 -2.632", "N -0.086 -2.663 -1.580", "N 2.412 0.584 -1.211", "F 2.864 -2.572 -1.505", "O -2.165 -0.946 2.642", "O -2.170 0.119 -0.386", "O 1.778 -1.358 -4.173", "H 1.067 1.520 -0.267", "H -0.339 2.409 -0.450", "H 0.365 2.049 3.416", "H 0.242 -3.622 -1.706", "H -1.843 2.924 2.208", "H -2.773 1.802 2.969", "H -3.063 2.179 1.397", "H 0.579 -1.984 1.568", "H -0.173 1.182 -2.815", "H -0.901 -0.137 -3.468", "H -0.134 -2.443 -0.572", "H -1.014 -2.576 -2.000", "H 2.806 1.166 -1.957", "H 1.311 0.714 3.259", "H 1.533 -0.811 0.987", "H 2.552 -1.927 -4.297", "H -1.847 -1.860 2.617", "H 0.614 2.675 0.858", "H -2.659 -0.715 -0.346", "H -1.113 0.197 -1.845", "H -0.056 0.647 4.165", "H 3.218 0.271 -0.662"], "the products' complex": ["N 3.373 2.632 -0.391", "In 2.406 0.455 0.007", "N 1.222 1.134 1.642", "N 1.666 -1.767 0.332", "N 1.587 0.486 -1.954", "In -2.370 -0.456 -0.284", "N -1.095 1.292 -1.058", "N -1.258 -0.386 1.714", "N -3.525 -2.316 0.578", "F -0.868 -1.882 -0.889", "O 4.409 -0.117 0.417", "O -3.371 -0.680 -2.166", "O -3.841 0.872 0.545", "H 4.030 2.630 -1.175", "H 2.657 3.330 -0.606", "H 1.123 2.153 1.619", "H -0.988 -1.325 2.016", "H 2.278 -2.465 -0.094", "H 1.589 -2.006 1.323", "H 0.726 -1.871 -0.092", "H 1.590 -0.442 -2.383", "H -0.906 1.961 -0.307", "H -1.608 1.799 -1.782", "H -0.379 0.196 1.686", "H -1.857 -0.004 2.450", "H -3.040 -3.190 0.360", "H -4.463 -2.386 0.175", "H -3.638 -2.280 1.594", "H 2.121 1.090 -2.583", "H 4.445 -1.063 0.618", "H 3.885 2.973 0.426", "H -2.888 -1.325 -2.702", "H -0.167 1.010 -1.459", "H 1.697 0.933 2.527", "H -4.543 1.016 -0.106"], "intermediate 2": ["N 1.647 -2.232 1.745", "In -0.108 -0.573 1.636", "N -0.974 -1.775 0.049", "N -1.275 -1.942 3.295", "N 1.282 0.700 0.379", "In 0.695 1.383 -1.637", "N -1.585 1.407 -1.189", "N 0.415 -0.809 -2.267", "N 0.067 1.994 -3.818", "F 2.693 1.285 -2.425", "O -1.779 0.846 1.626", "O 0.809 0.336 3.386", "O 0.806 3.501 -1.273", "H 1.905 -2.558 0.810", "H 1.381 -3.060 2.283", "H -0.926 -2.768 0.295", "H -0.105 -1.278 -1.473", "H -2.120 -2.348 2.887", "H -1.567 -1.413 4.120", "H -0.705 -2.722 3.632", "H 1.525 1.520 0.942", "H -2.100 0.676 -1.685", "H -2.012 2.299 -1.445", "H -0.117 -0.943 -3.130", "H 1.311 -1.286 -2.393", "H 0.893 2.181 -4.391", "H -0.473 1.272 -4.300", "H 2.166 0.192 0.276", "H 1.257 3.655 -0.431", "H -1.547 1.604 2.181", "H 2.496 -1.859 2.176", "H -0.500 2.846 -3.825", "H -1.737 1.261 -0.168", "H -1.975 -1.574 -0.036", "H 0.260 0.183 4.168"], "saddle 3": ["N -2.526 1.267 -0.347", "In -1.866 -0.891 0.278", "N -1.616 -0.320 2.302", "N -1.135 -3.116 0.703", "N -0.161 -0.625 -1.053", "In 1.509 0.706 -0.419", "N 1.783 -0.929 1.439", "N 1.723 1.389 -2.759", "N 0.490 1.661 1.474", "F -0.137 2.420 -1.088", "O -3.564 -1.801 -0.574", "O 3.077 -0.715 -1.079", "O 2.982 2.195 0.051", "H -2.964 1.786 0.417", "H -3.183 1.281 -1.129", "H -2.423 0.211 2.639", "H 1.512 0.683 -3.468", "H -1.048 -3.661 -0.158", "H -0.223 -3.141 1.165", "H -1.789 -3.619 1.308", "H 0.260 -1.530 -1.278", "H 1.960 -1.866 1.073", "H 2.577 -0.692 2.037", "H 2.597 1.845 -3.027", "H 0.975 2.086 -2.758", "H 0.037 2.513 1.142", "H -0.226 1.042 1.900", "H 1.168 1.914 2.194", "H -0.510 -0.261 -1.943", "H -4.177 -1.124 -0.896", "H -1.665 1.782 -0.639", "H 3.394 -0.422 -1.944", "H 0.958 -0.984 2.041", "H -1.537 -1.129 2.923", "H 3.747 2.047 -0.524"]}, "run_times": ["search by a learned potential (OrbMol-v2) plus a model of solvation (35 atoms): 1,111 s on 32 vCPUs (AMD EPYC).", "convergence of saddles, with the descents to their ends, by B3LYP-D4 in C-PCM water, in PySCF, 7 runs (35 atoms): 1,257 to 2,209 s each on 16 vCPUs (AMD EPYC, Intel Xeon).", "relaxation of the lowest candidates by B3LYP-D4 in C-PCM water, in PySCF, 6 runs (35 atoms): 613 to 975 s each on 16 vCPUs (AMD EPYC, Intel Xeon).", "search by a learned potential (OrbMol-v2) plus a model of solvation, 9 runs (11 to 35 atoms): 62 to 1,836 s each on 16 vCPUs (AMD EPYC, Intel Xeon).", "vibrations by B3LYP-D4 in C-PCM water, in PySCF, 7 runs (35 atoms): 1,325 to 2,054 s each on 32 vCPUs (AMD EPYC, Intel Xeon).", "def2-TZVPD single points in PySCF, in four functionals in SMD water, and in ωB97M-V also in C-PCM and a vacuum, 12 runs (35 atoms): 895 to 1,540 s each on 8 vCPUs (AMD EPYC, Intel Xeon).", "relaxation of the lowest candidates by B3LYP-D4 in C-PCM water, in PySCF, 2 runs (24 atoms): 383 to 536 s each on 8 vCPUs (AMD EPYC, Intel Xeon).", "vibrations by B3LYP-D4 in C-PCM water, in PySCF, 2 runs (24 atoms): 663 to 1,068 s each on 16 vCPUs (AMD EPYC).", "def2-TZVPD single points in PySCF, in four functionals in SMD water, and in ωB97M-V also in C-PCM and a vacuum, 7 runs (2 to 24 atoms): 11 to 888 s each on 4 vCPUs (AMD EPYC, Intel Xeon).", "relaxation of the lowest candidates by B3LYP-D4 in C-PCM water, in PySCF, 8 runs (2 to 14 atoms): 12 to 189 s each on 4 vCPUs (AMD EPYC, Intel Xeon).", "vibrations by B3LYP-D4 in C-PCM water, in PySCF, 5 runs (2 to 14 atoms): 7 to 354 s each on 4 vCPUs (AMD EPYC, Intel Xeon).", "search by a learned potential (OrbMol-v2) plus a model of solvation (2 atoms): 11 s on 4 vCPUs (AMD EPYC).", "ωB97M-V/def2-QZVPPD single point in SMD water, in PySCF, 7 runs (35 atoms): 373 to 924 s each on 32 vCPUs (AMD EPYC, Intel Xeon).", "ωB97M-V/def2-QZVPPD single point in SMD water, in PySCF (24 atoms): 280 s on 16 vCPUs (AMD EPYC).", "ωB97M-V/def2-QZVPPD single point in SMD water, in PySCF (11 atoms): 45 s on 4 vCPUs (Intel Xeon)."]}